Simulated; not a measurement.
{"formula": "Mo3Al4Ge2", "space_group": "C2", "property": "electric field gradients and quadrupole couplings", "method": {"name": "r²SCAN", "program": "dft", "known_error": "In our tests on 74 crystals, 83 quadrupole couplings of various elements lay typically 10% from the measured ones, and within 25% four times in five, though small ones can be far off."}, "notes": ["The gradients are for atoms at rest. Vzz is the tensor's principal value of largest size. A coupling is the size of eQVzz/h, for the isotope's tabulated quadrupole moment Q (Stone, IAEA, INDC(NDS)-0833, 2021). A site's number counts its element's sites in the structure's order."], "caution": "Some of these results are doubtful; see the notes after them.", "structure": {"cell": {"a": 4.83, "b": 8.362, "c": 6.693, "beta": 89.88}, "sites": [["Mo", "2a", 0, 0, 0], ["Mo", "4c", 0.2328, 0.2329, 0.3406], ["Al", "2a", 0, 0.3339, 0], ["Al", "2a", 0, 0.6689, 0], ["Al", "4c", 0.239, 0.9027, 0.3319], ["Ge", "4c", 0.2358, 0.5664, 0.3287]], "relaxed_in": "r²SCAN", "starting_structure": "a calculated one, made by putting other elements into a structure from the Materials Project or the Crystallography Open Database and relaxing it with the learned potential PET-OMat"}, "values": {"sites": {"Mo1": {"Vzz_1e21_V_per_m2": -7.05, "asymmetry": 0.47, "isotope": "95Mo", "quadrupole_coupling_size_MHz": 3.75, "highest_NQR_line_MHz": 1.08}, "Mo2": {"Vzz_1e21_V_per_m2": -4.27, "asymmetry": 0.57, "isotope": "95Mo", "quadrupole_coupling_size_MHz": 2.27, "highest_NQR_line_MHz": 0.644}, "Al1": {"Vzz_1e21_V_per_m2": -1.01, "asymmetry": 0.83, "Vzz_axis": "at 70° to its shortest bond (to Al)", "isotope": "27Al", "quadrupole_coupling_size_MHz": 3.58, "highest_NQR_line_MHz": 0.974}, "Al2": {"Vzz_1e21_V_per_m2": -2.35, "asymmetry": 0.57, "Vzz_axis": "at 77° to its shortest bond (to Ge)", "isotope": "27Al", "quadrupole_coupling_size_MHz": 8.34, "highest_NQR_line_MHz": 2.37}, "Al3": {"Vzz_1e21_V_per_m2": -2.62, "asymmetry": 0.25, "Vzz_axis": "at 13° to its shortest bond (to Mo)", "isotope": "27Al", "quadrupole_coupling_size_MHz": 9.28, "highest_NQR_line_MHz": 2.75}, "Ge": {"Vzz_1e21_V_per_m2": -6.33, "asymmetry": 0.18, "isotope": "73Ge", "quadrupole_coupling_size_MHz": 30.0, "highest_NQR_line_MHz": 4.99}}}, "ground_state": {"method": "r²SCAN", "program": "dft", "energy_above_hull_meV_per_atom": 45, "magnetic_order": "none"}, "notes_on_the_results": {"notes": ["By Löwdin's projections, Al1's p orbital along the axis of Vzz holds 0.77 electrons, and the two across it 0.72 each on average; Al2's p orbital along the axis of Vzz holds 0.81 electrons, and the two across it 0.66 each on average; Al3's p orbital along the axis of Vzz holds 0.80 electrons, and the two across it 0.67 each on average. These counts move charge from anions to cations, so they compare only between sites with like neighbours, and to about 0.03 electron. In our tests an imbalance of under 0.2 electron followed the gradient poorly.", "At Mo1, Mo2 and Ge, a coarser mesh of k-points may change the gradient by up to a quarter, or by 0.04 × 10²¹ V/m² where it is small.", "Where the asymmetry is near 1, Vzz's sign and axis say little."]}, "run_times": {"this_property": ["r²SCAN single point with electric field gradients, 2 runs (9 atoms): 25 s (1,400 k-points) and 50 s (2,880 k-points) on 16 vCPUs (AMD EPYC).", "r²SCAN single point (9 atoms, 600 k-points): 11 s on 16 vCPUs (AMD EPYC).", "Together these used 23 vCPU-minutes."]}}